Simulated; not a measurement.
{"formula": "Ce4ZrO10", "space_group": "R-3m", "property": "spin–orbit splittings at the band edges", "method": {"name": "r²SCAN with spin–orbit coupling", "program": "dft", "known_error": "In our tests on 11 semiconductors with no atom heavier than tellurium, r²SCAN's split-off energies were typically 5% under the measured ones (in Carrier and Wei, arXiv:cond-mat/0403409), while its gaps are usually too narrow, and its spin splittings have had only one test against measurement (Sakano et al., arXiv:1205.3005)."}, "notes": ["The bands, and so the gap, were made self-consistent with spin–orbit coupling, with no atom moved.", "The crystal has an inversion, which with time reversal keeps every level twofold, so no band's spins are split.", "Coordinates of k are in the reciprocal axes of the conventional cell.", "The remaining notes are on the crystal's structure and ground state.", "The gap in r²SCAN is typically 20 to 30% too narrow, by our tests."], "values": {"r²SCAN_gap_without_the_coupling_eV": 2.03, "r²SCAN_gap_with_the_coupling_eV": 1.96, "valence_top_at": "near k = (0.33, 0.33, 0.5)", "conduction_bottom_at": "zone-boundary point k = (0, 0.5, 1)", "valence_spin_splitting_meV": 0, "valence_spin_splitting_coefficient_α_eV_Å": 0, "conduction_spin_splitting_meV": 0, "conduction_spin_splitting_coefficient_α_eV_Å": 0}, "structure": {"cell": {"a": 3.806, "c": 46.314}, "sites": [["Ce", "6c", 0, 0, 0.201], ["Ce", "6c", 0, 0, 0.397], ["Zr", "3a", 0, 0, 0], ["O", "6c", 0, 0, 0.0461], ["O", "6c", 0, 0, 0.1496], ["O", "6c", 0, 0, 0.2525], ["O", "6c", 0, 0, 0.347], ["O", "6c", 0, 0, 0.4485]], "relaxed_in": "r²SCAN", "starting_structure": "a calculated one from the Materials Project"}, "ground_state": {"method": "r²SCAN", "program": "dft", "energy_above_hull_meV_per_atom": 29, "magnetic_order": "none"}, "notes_on_the_results": {"notes": ["Without the coupling, neither edge is a threefold level that lies clear of the other bands, so no split-off energy is given."]}, "run_times": {"this_property": ["r²SCAN+SOC single point with band energies (15 atoms, 64 k-points, with a search for the band edges over many further k-points): 20 s on 16 vCPUs (Intel Xeon)."]}}